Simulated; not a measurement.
{"formula": "Bi2Ge3O9", "space_group": "P6_3/m", "property": "relaxed structure and formation energy", "method": {"name": "r²SCAN", "program": "dft", "known_error": "On oxides and halides in our tests, it missed measured formation enthalpies by 0.07 eV per atom and volumes by 1% on average. Its competing phases and elements may have used one too. Put on one zero, their energies agreed within 0.13 meV per atom in nine of ten, but about one magnetic run in fifty ended in another state."}, "notes": ["A learned potential took the relaxation's first steps, and DFT finished it. No distortion of lower symmetry was looked for, except any that an order of spins or orbitals brings, so the crystal may be unstable against one.", "The values with spin–orbit coupling rest on a further run, with no atom moved. All the others leave it out. In our tests on four compounds of Pb, formation energies lay 0.12 eV per atom below measured enthalpies on average without the coupling, and 0.03 below with it.", "The hull is built from a list of measured and predicted phases of these elements, in the same method. Most of those were relaxed by a learned potential and then loosely by DFT, which in a few left the potential's cell as it was.", "Without spin–orbit coupling, which lowers free atoms of Tl, Pb, Bi and Po, the cohesive energy is too high.", "A label such as O1 counts that element's sites, in the structure's order.", "The formation energy is relative to rhombohedral Bi, diamond Ge and O₂ molecules.", "Our list of phases has no other structure of this formula, so none was compared.", "With spin–orbit coupling a gap in r²SCAN is usually too narrow, so it needn't be nearer the real one than the gap without."], "values": {"formation_energy_eV_per_atom": -1.651, "energy_above_hull_meV_per_atom": 21, "cohesive_energy_eV_per_atom": 4.63, "band_gap_eV": 3.71, "gap_is_direct": true, "least_direct_gap_eV": 3.71, "density_g_per_cm3": 6.16, "volume_Å3_per_atom": 15.02, "magnetic_order": "none", "formation_energy_with_spin_orbit_eV_per_atom": -1.581, "band_gap_with_spin_orbit_eV": 3.56, "least_direct_gap_with_spin_orbit_eV": 3.56, "dimensions_of_bonding": 3, "is_polar": false, "nearest_neighbours_Å": {"Ge–O": 1.73, "Bi–O": 2.15}, "neighbours": {"Bi": "6 O (3 at 2.15 and 3 at 2.72 Å) [BiO₃ trigonal pyramid]", "Ge": "4 O (2 at 1.73, 1 at 1.75 and 1 at 1.78 Å) [GeO₄ tetrahedron, angles 102 to 114°]", "O1": "2 Ge at 1.75 and 1.78 Å (129° apart)", "O2": "1 Ge at 1.73 Å and 2 Bi at 2.15 and 2.72 Å"}, "shortest_distances_of_other_pairs_Å": {"Ge–Ge": 3.18, "Bi–Ge": 3.59}, "lowest_mixture_of_other_formulas": [{"formula": "Bi4Ge3O12", "space_group": "I-43d", "share_of_atoms": 0.679, "formation_energy_eV_per_atom": -1.602, "structure_is_from": "the Materials Project"}, {"formula": "GeO2", "space_group": "P4_2/mnm", "share_of_atoms": 0.321, "formation_energy_eV_per_atom": -1.818, "structure_is_from": "the Materials Project"}], "energy_above_that_mixture_meV_per_atom": 21}, "measured": ["Measured at an unlisted temperature: a = 7.006 Å and c = 9.786 Å (Zeitschrift für Kristallographie, 1979; COD 9008278). The relaxed volume is 1.1% larger. In the measured cell, the relaxed fractional coordinates put every atom within 0.03 Å of its measured place.", "The measured quadrupole coupling of its Bi atoms is 618.82 MHz, for ²⁰⁹Bi, at 77 K, by nuclear quadrupole resonance, on a powder (Kravchenko et al., Zeitschrift für Naturforschung A, 1998).", "Measured: volume 14.86 Å³/atom (diffraction)."], "structure": {"cell": {"a": 7.001, "c": 9.904}, "sites": [["Bi", "4f", "1/3", "2/3", 0.0265], ["Ge", "6h", 0.2915, 0.0745, 0.25], ["O", "6h", 0.0662, 0.7999, 0.25], ["O", "12i", 0.0787, 0.6507, 0.603]], "relaxed_in": "r²SCAN", "before_relaxation": {"source": "a measured one from the Crystallography Open Database", "space_group": "P6_3/m", "cell": {"a": 7.006, "c": 9.786}, "sites": [["Bi", "4f", "1/3", "2/3", 0.0264], ["Ge", "6h", 0.2917, 0.0778, 0.25], ["O", "6h", 0.07, 0.803, 0.25], ["O", "12i", 0.082, 0.651, 0.605]]}}, "notes_on_the_results": {"notes": ["Through its 6 O, Bi shares edges with 3 Bi, and corners with 6 Ge. Through its 4 O, Ge shares corners with 4 Bi and 2 Ge (Ge–O–Ge 129°).", "The strongest bonds, judged by their lengths, form layers, but the longer bonds between those, of which the shortest is Bi–O at 2.72 Å, add up to enough for the network to count as three-dimensional. They wouldn't if all were about 0.1 Å longer, so calling it three-dimensional says little about how firmly the layers hold.", "The relaxed crystal is itself among the listed phases, one from the Materials Project, and the Materials Project or the COD lists a sample in its space group.", "No moments survive from a start with parallel spins.", "The band gap is direct, at Γ.", "Without spin–orbit coupling, a wide gap in r²SCAN of an oxide of Bi is typically within about 10% of the measured edge of absorption."]}, "run_times": {"relaxation_and_ground_state": ["r²SCAN single point (28 atoms, 48 k-points, spin-polarised): 6 s on 16 vCPUs (AMD EPYC).", "r²SCAN single point (28 atoms, 18 k-points): 9 s on 4 vCPUs (Intel Xeon Platinum 8488C).", "r²SCAN relaxation (28 atoms, 48 k-points, 6 steps): 33 s on 16 vCPUs (Intel Xeon).", "r²SCAN relaxation (28 atoms, 108 k-points, 2 steps): 3 s on one H100 GPU.", "r²SCAN single point with band energies, 2 runs (28 atoms, 48 k-points): 15 s (bands at 3 k-points) and 32 s (bands at 38 k-points) on 4 vCPUs (Intel Xeon 6975P-C).", "r²SCAN+SOC single point with band energies, 2 runs (28 atoms, 18 k-points): 14 s (with a search for the band edges over many further k-points) and 17 s (bands at 8 k-points) on 16 vCPUs (AMD EPYC).", "Together these used 22 vCPU-minutes and 3 s of an H100."]}}